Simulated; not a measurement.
{"formula": "V3Al", "space_group": "Pm-3n", "property": "surface energy and work function", "of": {"face": "(1 1 0)", "terminations": ["half a plane of V, with V at 0.77 Å beneath it as cut", "half a plane of V, with 2 Al at 0.89 Å beneath it as cut"]}, "method": {"name": "r²SCAN on a slab", "program": "dft", "known_error": "In our r²SCAN tests on four faces of Fe and Ni, work functions were 0.25 to 1.0 eV too low, and Fe's mean surface energy matched measurement; other magnets' are untested."}, "notes": ["The slab was started in the crystal's magnetic order, and no other was tried at the face.", "The surface stress is rough: in our test on one face of a metal, it went from 0.8 to 1.9 N/m with the mesh and the thickness.", "The moments are sizes, for each element's outermost atoms, however deep those lie. Each is within a sphere whose radius is about 0.4 of its atom's shortest bond, so a change in that bond at the face changes the value by that alone.", "The cut leaves half of one plane on each side, and a face that ends in a whole plane can have very different values.", "The cut breaks 36.3 V–V (2.42 to 3.08 Å) and 30.3 V–Al (2.68 to 2.74 Å) bonds per nm², for the two new faces together.", "The slab's two sides differ, so its energy and stress are their means, and any pair of numbers is in the order of the terminations.", "The slab is bare and stoichiometric. A learned potential (PET-OMat) chose its cut and starting positions, from which r²SCAN relaxed it, with its middle held. A reconstruction may have been missed, and no other thickness was tried.", "The remaining notes are on the crystal's structure and ground state.", "A real form can lie above another if it is made at high pressure or temperature. DFT can also misrank two forms, as r²SCAN puts rutile above anatase, and hcp Co above bcc.", "r²SCAN can give a metal moments that are too large, or that the real one lacks, and can choose the wrong order."], "caution": "The crystal's structure or ground state is in some doubt; see the notes after the results.", "values": {"mean_surface_energy_J_per_m2": 2.48, "work_function_eV": [4.0, 3.95], "mean_tensile_surface_stress_averaged_over_directions_N_per_m": 1.3, "outer_atoms_move_out_from_slab_middle_A": [{"V": -0.04}, {"V": -0.4}], "moment_within_spheres_of_topmost_atoms_μB": [{"V": 1.9}, {"V": 1.21}], "their_moment_within_spheres_in_the_crystal_μB": [{"V": 1.17}, {"V": 1.17}]}, "structure": {"cell": {"a": 4.843}, "sites": [["V", "6c", 0.25, 0, 0.5], ["Al", "2a", 0, 0, 0]], "relaxed_in": "r²SCAN", "starting_structure": "a calculated one from the Materials Project", "slab": {"atoms": 48, "thickness_A": 10.3, "surface_cell": {"a": 4.84, "b": 13.64, "gamma": 89.3}}}, "ground_state": {"method": "r²SCAN", "program": "dft", "energy_above_hull_meV_per_atom": 96, "magnetic_order": "antiferromagnetic"}, "notes_on_the_results": {"notes": ["Another cut of this face gives 2.49 J/m², as the mean of its two sides.", "The remaining notes are on the crystal's structure and ground state.", "The crystal lies 96 meV per atom above another structure of this formula, one from our own calculations in space group Fm-3m.", "In its magnetic order, a distortion strains the crystal by up to 0.9% and shifts atoms by up to 0.06 Å, which is averaged out in the structure that is given."]}, "run_times": {"this_property": ["The learned potential PET-OMat, first guess at the structure, which DFT may not use (8 atoms): 7 s on 4 vCPUs (Intel Xeon).", "The learned potential PET-OMat, screening and relaxations of candidate slabs, 3 runs (at most 96 atoms): from 50 s (1 face) to 1.8 min (8 faces) on 16 vCPUs (Intel Xeon), summing to 3.5 min.", "r²SCAN relaxation in a fixed cell, 4 runs (spin-polarised, cell with vacuum): from 16 min (24 atoms, 64 k-points, 12 steps) to 79 min (48 atoms, 24 k-points, 8 steps) on 16 vCPUs, summing to 3.6 h.", "r²SCAN relaxation in a fixed cell (64 atoms, 24 k-points, spin-polarised, cell with vacuum, 8 steps): 3.5 h on 32 vCPUs (AMD EPYC).", "r²SCAN single point, 10 runs (spin-polarised): from 3.6 min (8 atoms, 2,016 k-points) to 54 min (48 atoms, 48 k-points, cell with vacuum) on 16 vCPUs (AMD EPYC), summing to 2.7 h.", "r²SCAN relaxation in a fixed cell, with its SCF unconverged, 4 runs (spin-polarised, cell with vacuum): from 58 min (48 atoms, 25 k-points) to 2.5 h (64 atoms, 24 k-points) on 16 vCPUs (AMD EPYC), summing to 6.8 h.", "r²SCAN relaxation in a fixed cell, unfinished (48 atoms, 25 k-points, spin-polarised, cell with vacuum): 5.0 h on 32 vCPUs (AMD EPYC).", "r²SCAN relaxation in a fixed cell, out of memory (64 atoms, 24 k-points, spin-polarised, cell with vacuum): 5 s on 32 vCPUs (AMD EPYC).", "Together these used 483 vCPU-hours.", "These runs were for 7 cuts of its faces together."]}}